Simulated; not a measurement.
{"formula": "K2H7P3O9", "space_group": "P-1", "property": "relaxed structure and formation energy", "method": {"name": "r²SCAN", "program": "dft", "known_error": "On oxides and halides in our tests, it missed measured formation enthalpies by 0.07 eV per atom and volumes by 1% on average. Its competing phases and elements may have used one too. Put on one zero, their energies agreed within 0.13 meV per atom in nine of ten, but about one magnetic run in fifty ended in another state."}, "notes": ["The hull is built from a list of measured and predicted phases of these elements, in the same method. Most of those were relaxed by a learned potential and then loosely by DFT, which in a few left the potential's cell as it was.", "The formation energy leaves out zero-point energy, which matters with so much hydrogen.", "A label such as K1 counts that element's sites, in the structure's order.", "The formation energy is relative to bcc K, H₂ molecules, black P (measured enthalpies usually start from red P or else from white P, which lies higher) and O₂ molecules.", "Our list of phases has no other structure of this formula, so none was compared.", "The gap in r²SCAN is typically 20 to 30% too narrow, by our tests."], "structure": {"cell": {"a": 7.601, "b": 8.504, "c": 8.984, "alpha": 78.63, "beta": 67.39, "gamma": 87.57}, "sites": [["K", "2i", 0.0871, 0.0784, 0.152], ["K", "2i", 0.1842, 0.5972, 0.0971], ["H", "2i", 0.1549, 0.5885, 0.5035], ["H", "2i", 0.202, 0.2554, 0.6355], ["H", "2i", 0.2497, 0.9146, 0.4222], ["H", "2i", 0.3531, 0.2949, 0.2503], ["H", "2i", 0.4243, 0.5186, 0.6628], ["H", "2i", 0.4293, 0.9147, 0.6239], ["H", "2i", 0.4485, 0.8228, 0.2101], ["P", "2i", 0.0337, 0.7189, 0.5158], ["P", "2i", 0.3558, 0.3658, 0.7555], ["P", "2i", 0.4398, 0.8955, 0.7785], ["O", "2i", 0.0035, 0.2406, 0.6408], ["O", "2i", 0.1338, 0.3213, 0.3228], ["O", "2i", 0.1521, 0.8601, 0.5299], ["O", "2i", 0.178, 0.3747, 0.9013], ["O", "2i", 0.2465, 0.9078, 0.9072], ["O", "2i", 0.3362, 0.264, 0.6354], ["O", "2i", 0.401, 0.9895, 0.2388], ["O", "2i", 0.4711, 0.7038, 0.2026], ["O", "2i", 0.4933, 0.2825, 0.1878]], "relaxed_in": "r²SCAN", "before_relaxation": {"source": "a measured one from the Crystallography Open Database", "space_group": "P-1", "cell": {"a": 7.576, "b": 8.59, "c": 9.01, "alpha": 78.79, "beta": 67.42, "gamma": 87.88}, "sites": [["K", "2i", 0.0916, 0.0762, 0.1499], ["K", "2i", 0.1848, 0.5967, 0.0974], ["H", "2i", 0.159, 0.61, 0.499], ["H", "2i", 0.203, 0.269, 0.639], ["H", "2i", 0.239, 0.91, 0.438], ["H", "2i", 0.368, 0.282, 0.257], ["H", "2i", 0.421, 0.495, 0.677], ["H", "2i", 0.434, 0.906, 0.632], ["H", "2i", 0.442, 0.806, 0.218], ["P", "2i", 0.0339, 0.7187, 0.5183], ["P", "2i", 0.3563, 0.3659, 0.7566], ["P", "2i", 0.4379, 0.8943, 0.7776], ["O", "2i", 0.0031, 0.2431, 0.6366], ["O", "2i", 0.1334, 0.3231, 0.3225], ["O", "2i", 0.1485, 0.8592, 0.5331], ["O", "2i", 0.1795, 0.3783, 0.8983], ["O", "2i", 0.2455, 0.9051, 0.9058], ["O", "2i", 0.3353, 0.2702, 0.6348], ["O", "2i", 0.4045, 0.9898, 0.2412], ["O", "2i", 0.4786, 0.709, 0.1973], ["O", "2i", 0.4937, 0.2792, 0.1886]]}}, "values": {"formation_energy_eV_per_atom": -1.638, "energy_above_hull_meV_per_atom": 18, "cohesive_energy_eV_per_atom": 4.2, "band_gap_eV": 7.28, "gap_is_direct": false, "least_direct_gap_eV": 7.29, "density_g_per_cm3": 2.04, "volume_Å3_per_atom": 12.5, "magnetic_order": "none", "dimensions_of_bonding": 3, "is_polar": false, "nearest_neighbours_Å": {"H–O": 1.0, "H–P": 1.4, "P–O": 1.49, "K–O": 2.71}, "neighbours": {"K1": "7 O at 2.73 to 2.93 Å", "K2": "7 O at 2.71 to 2.93 Å", "H1, H5 and H6": "1 P at 1.40 to 1.41 Å", "H2, H3 and H4": "1 O at 1.00 to 1.03 Å, facing 1 O at 1.50 to 1.62 Å (O–H···O 172 to 178°)", "H7": "1 O at 1.03 Å, facing 1 O at 1.50 Å (O–H···O 174°)", "P1, P2 and P3": "1 H at 1.40 to 1.41 Å and 3 O at 1.49 to 1.59 Å", "O1": "1 H at 1.50 Å (bonded to another atom), 1 P at 1.51 Å and 2 K at 2.83 and 2.91 Å", "O2": "1 P at 1.50 Å and 2 K at 2.71 and 2.91 Å", "O3, O8 and O9": "1 H at 1.00 to 1.03 Å, 1 P at 1.56 to 1.59 Å and 1 K at 2.82 to 2.93 Å", "O4 and O5": "1 P at 1.49 to 1.50 Å and 3 K at 2.73 to 2.93 Å", "O6": "1 H at 1.03 Å and 1 P at 1.56 Å", "O7": "1 H at 1.50 Å (bonded to another atom), 1 P at 1.53 Å and 1 K at 2.81 Å"}, "shortest_distances_of_other_pairs_Å": {"K–K": 3.92}, "lowest_mixture_of_other_formulas": [{"formula": "KH2PO4", "space_group": "Fdd2", "share_of_atoms": 0.667, "formation_energy_eV_per_atom": -1.964, "structure_is_from": "the Materials Project"}, {"formula": "K(H3PO4)(H2PO4)", "space_group": "P2_1/c", "share_of_atoms": 0.191, "formation_energy_eV_per_atom": -1.794, "structure_is_from": "the Materials Project"}, {"formula": "PH3", "space_group": "Pnma", "share_of_atoms": 0.143, "formation_energy_eV_per_atom": -0.032, "structure_is_from": "our own calculations"}], "energy_above_that_mixture_meV_per_atom": 18}, "measured": ["Measured at an unlisted temperature: a = 7.576 Å, b = 8.590 Å, c = 9.010 Å, α = 78.79°, β = 67.42° and γ = 87.88° (Loub and Paulus, Acta Crystallographica B 37, 2058, 1981; COD 2107049). The relaxed volume is 1.0% smaller. In the measured cell, the relaxed fractional coordinates put every atom but H within 0.07 Å of its measured place, and every H within 0.22 Å. A measured place of H is often rough, above all where it was found with X-rays, which hardly see H and put it too near the atom that it is bonded to.", "Measured: density 2 g/cm³ (triclinic, single crystal).", "Measured: volume 12.63 Å³/atom (diffraction)."], "notes_on_the_results": {"notes": ["DFT reaches this structure both by itself and after a learned potential has taken the relaxation's first steps. No distortion of lower symmetry was looked for, except any that an order of spins or orbitals brings, so the crystal may be unstable against one.", "The relaxed crystal is itself among the listed phases, one from the Materials Project, and the Materials Project or the COD lists a sample in its space group.", "No moments survive from a start with parallel spins.", "The band gap is indirect, from a point near k = (0.09, −0.3, 0.03) to a point near k = (0.17, 0.15, −0.03). At their nearest, the two edges' k-points lie 0.26 Å⁻¹ apart. The least direct gap lies at a point near k = (0.17, 0.15, −0.03). Here k is in the reciprocal axes of the conventional cell."]}, "run_times": {"relaxation_and_ground_state": ["The learned potential PET-MAD, first guess at the structure, which DFT may not use (42 atoms): 22 s on 4 vCPUs (AMD EPYC).", "r²SCAN single point, 3 runs (42 atoms): from 13 s (3×3×3 k-mesh, spin-polarised) to 23 s (80 k-points) on 16 vCPUs (AMD EPYC), summing to 53 s.", "r²SCAN relaxation, 2 runs (42 atoms): 18 s (12 k-points, 11 steps) and 26 s (3×3×3 k-mesh, 9 steps) on 16 vCPUs (AMD EPYC).", "r²SCAN single point with band energies, 2 runs (42 atoms, 3×3×3 k-mesh): 23 s (bands at 72 k-points) and 33 s (bands at 86 k-points) on 16 vCPUs (AMD EPYC).", "Together these used 42 vCPU-minutes."]}}